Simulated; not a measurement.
{"formula": "Cs2HgSn3S8", "space_group": "P2_12_12_1", "property": "the gap, split-off energies, and Rashba and valley splittings of an insulator", "method": {"name": "a study of the band edges with spin–orbit coupling, starting from the crystal as relaxed in r²SCAN+rVV10", "program": "dft", "settings": {"functional": "r2SCAN"}, "run_in": "r²SCAN with spin–orbit coupling", "as_run": ["The DFT code calculated the crystal again in r²SCAN with spin–orbit coupling, self-consistently and with no atom moved."], "in_general": "The DFT code finds the band edges self-consistently with spin–orbit coupling, on the ground state's structure. A Rashba or other linear coefficient is half the slope at which the spins' branches part, from where time reversal joins them. In r²SCAN, split-off energies lie typically 5% under the measurements in Carrier and Wei (arXiv:cond-mat/0403409). One giant Rashba splitting matches Sakano's photoemission (arXiv:1205.3005). The gaps are too narrow. The DFT code gives the levels and spins. Our own scripts take their differences and slopes, and take the crystal field out of a split-off energy by Hopfield's model."}, "notes": ["The DFT code calculated the crystal again in r²SCAN with spin–orbit coupling, self-consistently and with no atom moved."], "structure": {"cell": {"a": 7.676, "b": 12.216, "c": 17.966}, "sites": [["Cs", "4a", 0.2353, 0.1836, 0.1594], ["Cs", "4a", 0.2468, 0.1297, 0.5515], ["Hg", "4a", 0.0262, 0.9956, 0.3488], ["Sn", "4a", 0.0147, 0.4787, 0.653], ["Sn", "4a", 0.2318, 0.4242, 0.9845], ["Sn", "4a", 0.2364, 0.4487, 0.322], ["S", "4a", 0.0059, 0.1013, 0.7385], ["S", "4a", 0.0018, 0.614, 0.5518], ["S", "4a", 0.0246, 0.8815, 0.2283], ["S", "4a", 0.0334, 0.8687, 0.4617], ["S", "4a", 0.2305, 0.8625, 0.8528], ["S", "4a", 0.2316, 0.6282, 0.1594], ["S", "4a", 0.2365, 0.6178, 0.9506], ["S", "4a", 0.2421, 0.6422, 0.3575]], "relaxed_in": "r²SCAN+rVV10", "starting_structure": "a measured one from the Crystallography Open Database"}, "values": {"band_gap_with_spin–orbit_coupling_in_r²SCAN_in_eV": 2.02, "split-off_energy_of_the_valence_edge_in_r²SCAN_in_eV": null, "spin_splitting_at_the_valence_edge_in_r²SCAN_in_meV": 0, "linear_coefficient_of_the_valence_edge's_spin_splitting_in_r²SCAN_in_eV_Å": 0.02, "share_of_Rashba's_pattern_in_the_valence_edge's_spins_in_r²SCAN_in_%": 0, "share_of_the_valence_edge's_spins_on_one_axis_in_r²SCAN_in_%": null, "overall_share_of_the_valence_edge's_spins_on_one_axis_in_r²SCAN_in_%": null, "split-off_energy_of_the_conduction_edge_in_r²SCAN_in_eV": null, "spin_splitting_at_the_conduction_edge_in_r²SCAN_in_meV": 0, "linear_coefficient_of_the_conduction_edge's_spin_splitting_in_r²SCAN_in_eV_Å": 0.0, "share_of_Rashba's_pattern_in_the_conduction_edge's_spins_in_r²SCAN_in_%": 0, "share_of_the_conduction_edge's_spins_on_one_axis_in_r²SCAN_in_%": null, "overall_share_of_the_conduction_edge's_spins_on_one_axis_in_r²SCAN_in_%": null, "valley_splitting_of_the_valence_edge_in_r²SCAN_in_meV": 0}, "notes_on_the_results": {"notes": ["Band gap with the coupling: 2.02 eV, direct, at Γ, against 2.02 eV without it.", "Without the coupling, neither edge is a threefold level that lies clear of the other bands, so no split-off energy is given.", "Spins at the valence edge: the band's two branches lie within 1 meV of each other. Near Γ they have no splitting that is linear in k, or one with a coefficient under 0.05 eV Å. The fit gives about 0.021, which is too small for this tool to resolve.", "Spins at the conduction edge: the band's two branches lie within 1 meV of each other. Near Γ they have no splitting that is linear in k, or one with a coefficient under 0.05 eV Å."]}, "run_times": {"this_calculation": ["r²SCAN single point, 2 runs (56 atoms): 14 s (8 k-points) and 76 s (45 k-points) on 16 vCPUs.", "r²SCAN single point with band energies, 2 runs (56 atoms, 8 k-points): 43 s (bands at 4 k-points) and 67 s (bands at 27 k-points) on 16 vCPUs.", "r²SCAN+SOC single point with band energies (56 atoms, 8 k-points, with a search for the band edges over many further k-points): 13 min on 16 vCPUs (AMD EPYC).", "Together these used 4.4 vCPU-hours."]}}